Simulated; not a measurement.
{"title": "Al(CH₃)₃(g) + H* → Al(CH₃)₂* + CH₄(g), at a surface Ga atom on H-covered GaN(0001)", "sort": "exchange with a surface group", "process": "epitaxy on GaN from the vapour, or its doping, pretreatment or contamination", "equation": "Al(CH₃)₃(g) + H* → Al(CH₃)₂* + CH₄(g)", "surface": "H-covered GaN(0001): the face that ends in Ga. Three top atoms in four bear H. The site is a surface Ga atom. In the equation, * marks a group on the surface.", "molecules": ["trimethylaluminium"], "series": [{"series": "exchange with a surface group, as the reaction changes (crystal: GaN; face: (0001); cover of the other sites: H; at a surface Ga atom, with one top atom in four uncovered)", "what_changes": "the reaction", "here": "Al(CH₃)₃(g) + H* → Al(CH₃)₂* + CH₄(g)"}, {"series": "exchange with a surface group, as the crystal changes (reaction: Al(CH₃)₃(g) + H* → Al(CH₃)₂* + CH₄(g); face: (0001); cover of the other sites: H)", "what_changes": "the crystal", "here": "GaN, at a surface Ga atom, with one top atom in four uncovered"}, {"series": "exchange with a surface group, as the face changes (reaction: Al(CH₃)₃(g) + H* → Al(CH₃)₂* + CH₄(g); crystal: GaN; cover of the other sites: H)", "what_changes": "the face", "here": "(0001), at a surface Ga atom, with one top atom in four uncovered"}], "method": {"slab": "The slab has 8 atomic layers, and was built at the bulk's r²SCAN+rVV10 lattice constants. Its lowest two layers are held, as is the underside's ending of H on three dangling bonds in four and BF₃ on the fourth. The top's reconstruction and cover were chosen, and weren't tested against others. For this record DFT relaxed all but the 45 held atoms of the slab's 126 (Ga₄₈B₃N₄₈H₁₈F₉), in a periodic cell of 11.01 by 11.01 Å at 120° (1.05 nm²) that is 27.5 Å high.", "dft": "Plane-wave PAW DFT in our DFT code, with a cutoff of 570 eV (around which the plane waves fade out), a 2×2 mesh of k-points shifted from Γ by 0.5 and 0.5 of a step, Gaussian smearing of 0.02 eV and a dipole correction. Each gas is one molecule in a box, at the same cutoff. Structures were converged on r²SCAN+rVV10's own forces, to 0.03 eV/Å unless a doubt says otherwise, by our optimiser, in which a learned potential only chooses the next point. Each energy is then a single point with a search for lower electronic states, magnetic ones included. The values in HSE06-D3(BJ), rev-vdW-DF2, RPBE and ωB97M-V are such single points on r²SCAN+rVV10's structures, and not those methods' own minima or saddles. RPBE has no dispersion term, so can put a state that dispersion binds, as it does a large adsorbed molecule, far too high.", "search": "Paths were searched with the potential PET-MAD (PET-MAD-S 1.6, learned from r²SCAN without spin), with D3(BJ) added. From 1 choice of reacting atoms it relaxed 109 poses with the bonds half made, tried to climb from 15 of them to saddles, and drove the bonds from 10 other starts, and found 10 paths, repeats included. One of the lowest paths was then tried in DFT. Each saddle has a negative curvature in DFT, and was followed down on both sides. A lower path, or another reaction altogether, may exist. Any barrier between the gas and the path's start wasn't searched for in DFT.", "zero_point_terms": "They are harmonic, from the vibrations of 18 atoms at and around the reacting bonds, with all the others held. Each is for r²SCAN+rVV10's own states, and needn't suit a method whose value is between others.", "warnings": "The optimiser's points go through the program's interface for dynamics, which can warn of a trajectory's energy whenever the search jumps to an unrelated structure. A real change of electronic state at a given structure shows against its single point, and is then listed as a doubt."}, "known_errors": ["This sort of step hasn't been checked against measurements. Where 17 of our saddles' energies from the gas were set against experiments, mostly for small molecules on silicon and metals, r²SCAN+rVV10 was off by 0.38 eV on average (70% of their mean size), and too low in 16. On the same structures the error was 0.30 eV (55%) in rev-vdW-DF2, 0.28 eV (51%) in RPBE.", "In 94 random steps of this kind, a second search with two to four times the tries found a path more than 0.1 eV lower, or one with no barrier, in 6, where barriers averaged 1.0 eV. Six slower ones hadn't ended, and neither search can find a mechanism that wasn't among its routes.", "On our structures, mostly of non-metals, VASP's single points repeated 133 of r²SCAN+rVV10's barriers to 0.008 eV on average (1% of their mean size), and 159 reaction energies to 0.012 eV (1%). A finer k-mesh moved such values by under 0.01 eV on average (under 1%), and by 0.17 eV at most.", "Energies are electronic ones, extrapolated to no smearing, with no zero-point, thermal or entropy terms and no spin–orbit coupling. They hold for this slab and coverage, and the slab's size wasn't varied for this case."], "doubts": ["Some of these results are doubtful; see the notes after them."], "reacting_bonds": {"site_and_mechanism": "the molecule's C atom bonds to the surface group's H atom, and the rest of the molecule stays on the surface", "bonds_to_form": ["C128–H125"], "bonds_to_break": ["Al127–C128", "Ga6–H125"], "pairs_that_the_search_drew_together": ["Al127–Ga6"]}, "outcome": "One saddle was found on the path.", "values": [{"quantity": "barrier, with further reactions", "definition": "The energy of the saddle less that of the path's start. It isn't that of the equation as written, since other bonds have changed too (in the path's start, Ga10–C136 and H125–Al127 formed, and Al127–C136 parted).", "eV": {"r²SCAN+rVV10": 1.79, "HSE06-D3(BJ)": 1.83, "rev-vdW-DF2": 1.68, "RPBE": 1.73, "ωB97M-V": 2.03}, "agreement": "The slab's 4 methods with dispersion span 0.35 eV, or 20% of r²SCAN+rVV10's value.", "zero_point_term_to_add_eV": {"r²SCAN+rVV10": -0.04}}, {"quantity": "saddle's energy from the gas", "definition": "The energy of the saddle less that of the reactants apart. It's negative where the saddle lies below the gas's level.", "eV": {"r²SCAN+rVV10": 0.34, "HSE06-D3(BJ)": 0.25, "rev-vdW-DF2": 0.46, "RPBE": 1.46, "ωB97M-V": 0.6}, "agreement": "The slab's 4 methods with dispersion agree on the sign, and span 0.35 eV, or 103% of r²SCAN+rVV10's value. RPBE, without dispersion, has the same sign as r²SCAN+rVV10.", "zero_point_term_to_add_eV": {"r²SCAN+rVV10": 0.05}}, {"quantity": "reverse barrier, with further reactions", "definition": "The energy of the saddle less that of the path's end. It isn't that of the equation as written, since other bonds have changed too (in the path's end, Ga10–C136, H120–Al127 and H126–Al127 formed, and Al127–C136 parted).", "eV": {"r²SCAN+rVV10": 2.07, "HSE06-D3(BJ)": 2.2, "rev-vdW-DF2": 2.06, "RPBE": 2.31, "ωB97M-V": 2.26}, "agreement": "The slab's 4 methods with dispersion span 0.20 eV, or 10% of r²SCAN+rVV10's value.", "zero_point_term_to_add_eV": {"r²SCAN+rVV10": -0.14}}, {"quantity": "reaction energy, with further reactions", "definition": "The energy of the products apart less that of the reactants apart. It's negative where the step releases energy. The surface after was relaxed from this path's end, and may not be in its lowest form. It isn't that of the equation as written, since other bonds have changed too (in the surface after the step, Ga10–C136, H120–Al127 and H126–Al127 formed, and Al127–C136 parted).", "eV": {"r²SCAN+rVV10": -1.61, "HSE06-D3(BJ)": -1.82, "rev-vdW-DF2": -1.5, "RPBE": -0.92, "ωB97M-V": -1.53}, "agreement": "The slab's 4 methods with dispersion agree on the sign, and span 0.32 eV, or 20% of r²SCAN+rVV10's value. RPBE, without dispersion, has the same sign as r²SCAN+rVV10.", "zero_point_term_to_add_eV": {"r²SCAN+rVV10": 0.15}}, {"quantity": "reaction energy to the lowest product found", "definition": "The same equation's energy, to the lowest product of a separate search over sites and conformers, which a learned potential proposed and DFT relaxed. No path to that product was calculated. This case's series take this value. In it Ga6 is bonded to N17, N16, N20 and Al127; Al127 is bonded to H121, C136, C132 and Ga6. It's also held by Ga10–C132.", "eV": {"r²SCAN+rVV10": -1.41, "HSE06-D3(BJ)": -1.6, "rev-vdW-DF2": -1.26, "RPBE": -0.62, "ωB97M-V": -1.36}, "agreement": "The slab's 4 methods with dispersion agree on the sign, and span 0.34 eV, or 24% of r²SCAN+rVV10's value. RPBE, without dispersion, has the same sign as r²SCAN+rVV10."}, {"quantity": "reaction energy before anything leaves, with further reactions", "definition": "The energy of the path's end less that of the reactants apart. It isn't that of the equation as written, since other bonds have changed too (in the path's end, Ga10–C136, H120–Al127 and H126–Al127 formed, and Al127–C136 parted).", "eV": {"r²SCAN+rVV10": -1.72, "HSE06-D3(BJ)": -1.96, "rev-vdW-DF2": -1.6, "RPBE": -0.85, "ωB97M-V": -1.66}, "agreement": "The slab's 4 methods with dispersion agree on the sign, and span 0.36 eV, or 21% of r²SCAN+rVV10's value. RPBE, without dispersion, has the same sign as r²SCAN+rVV10.", "zero_point_term_to_add_eV": {"r²SCAN+rVV10": 0.2}}, {"quantity": "desorption energy of what leaves, with further reactions", "definition": "The energy of the products apart less that of the path's end. It includes the surface's relaxation afterwards, and no barrier to it was searched for. It isn't that of the equation as written, since other bonds have changed too (in the surface after the step, Ga10–C136, H120–Al127 and H126–Al127 formed, and Al127–C136 parted; in the path's end, Ga10–C136, H120–Al127 and H126–Al127 formed, and Al127–C136 parted).", "eV": {"r²SCAN+rVV10": 0.12, "HSE06-D3(BJ)": 0.14, "rev-vdW-DF2": 0.1, "RPBE": -0.08, "ωB97M-V": 0.14}, "agreement": "The slab's 4 methods with dispersion agree on the sign, and span 0.04 eV, or 33% of r²SCAN+rVV10's value. RPBE, without dispersion, has the opposite sign to r²SCAN+rVV10.", "zero_point_term_to_add_eV": {"r²SCAN+rVV10": -0.05}}], "rate_constants": {"about": "log₁₀ of rates in s⁻¹ over one saddle at one site, by harmonic transition-state theory. Each takes its method's energies, and r²SCAN+rVV10's quantum vibrations of the atoms that the zero-point terms cover, with those under 50 cm⁻¹ raised to that. The spread is that of the methods with dispersion. It isn't the whole error, since tunnelling, other paths, anharmonic motion and the other atoms' entropy are left out. None is given where a barrier is too low for the theory, or from a molecule that the method binds by under 3kT. They haven't been checked against measurements, and aren't rates of growth or etching.", "tables": [{"of": "From the gas over the saddle. It's for a free site and an ideal gas at 1 Torr, and holds while adsorbed molecules mostly desorb again. None is given where they would mostly fill the site.", "rates": [{"celsius": 700, "log10_per_second": {"r²SCAN+rVV10": -2.9, "HSE06-D3(BJ)": -2.4, "rev-vdW-DF2": -3.5, "RPBE": -8.7, "ωB97M-V": -4.2}, "spread_in_decades": 1.8}, {"celsius": 900, "log10_per_second": {"r²SCAN+rVV10": -2.4, "HSE06-D3(BJ)": -2.0, "rev-vdW-DF2": -2.9, "RPBE": -7.2, "ωB97M-V": -3.5}, "spread_in_decades": 1.5}, {"celsius": 1100, "log10_per_second": {"r²SCAN+rVV10": -2.1, "HSE06-D3(BJ)": -1.7, "rev-vdW-DF2": -2.5, "RPBE": -6.2, "ωB97M-V": -3.0}, "spread_in_decades": 1.3}]}]}, "states": {"about": "All of these are r²SCAN+rVV10's, unless a key names another method. An atom's number is its place in the cell, and a bonded neighbour is any atom within about 1.3 times the sum of the covalent radii, which at a saddle can be a mere contact. Energies count from the surface before the step, with any arriving gas far away. An imaginary wavenumber is from DFT's curvature along a direction that the optimiser's model gave, so its size is a lower limit. Stiff vibrations are the harmonic ones above 1300 cm⁻¹, of the atoms around the reacting bonds alone. A slab's gap and edges are those of the whole thin slab at its k-points, surface states and underside included, so they aren't the material's own. Those points omit Γ, so they can overstate even the slab's gap, and serve only to compare states. Where a molecule has no bound empty level, its LUMO is a state of its box. The dipole is the whole cell's, and is positive where its positive end is on top.", "in_order": [{"state": "the surface before the step", "is": "a minimum", "lengths_Å": {"Ga6–H125": 1.55}, "stiff_vibrations_per_cm": [1991], "bonded_neighbours_Å": {"Ga6": "H125 1.55, N17 1.96, N16 1.98, N20 1.99", "H125": "Ga6 1.55"}, "bader_charges_e": {"Ga6": 1.49, "H125": -0.37}, "gap_eV": {"r²SCAN+rVV10": 3.24, "HSE06-D3(BJ)": 4.14}, "band_edges_from_the_vacuum_eV": {"r²SCAN+rVV10": {"highest_filled": -7.14, "lowest_empty": -3.9}, "HSE06-D3(BJ)": {"highest_filled": -7.67, "lowest_empty": -3.53}}, "dipole_e_Å": 0.63}, {"state": "the arriving gas", "is": "a molecule of AlC₃H₉", "lengths_Å": {"Al127–C128": 1.95}, "bonded_neighbours_Å": {"Al127": "C132 1.95, C128 1.95, C136 1.95", "C128": "H130 1.09, H131 1.09, H129 1.10, Al127 1.95"}, "bader_charges_e": {"Al127": 2.35, "C128": -0.75}, "homo_lumo_gap_eV": {"r²SCAN+rVV10": 5.76, "HSE06-D3(BJ)": 6.41}}, {"state": "the path's start", "is": "a minimum", "energy_eV": -1.45, "lengths_Å": {"C128–H125": 3.03, "Al127–C128": 1.94, "Ga6–H125": 1.7, "Al127–Ga6": 3.38}, "bonded_neighbours_Å": {"Ga6": "H125 1.70, N20 1.92, N17 1.92, N16 1.94", "H125": "Ga6 1.70, Al127 1.76", "Al127": "H125 1.76, C128 1.94, C132 1.94, C136 2.40", "C128": "H129 1.09, H130 1.09, H131 1.10, Al127 1.94"}, "bader_charges_e": {"Ga6": 1.59, "H125": -0.64, "Al127": 2.34, "C128": -0.77, "sum over the atoms from the gas": 0.31}, "gap_eV": {"r²SCAN+rVV10": 3.28, "HSE06-D3(BJ)": 4.17}, "dipole_e_Å": 1.12, "other_bonds_since_the_reactants": "Ga10–C136 and H125–Al127 formed, and Al127–C136 parted"}, {"state": "the saddle", "is": "a saddle", "energy_eV": 0.34, "lengths_Å": {"C128–H125": 1.58, "Al127–C128": 2.11, "Ga6–H125": 2.01, "Al127–Ga6": 2.77}, "angles_deg": {"Al127–C128–H125": 52, "Ga6–H125–C128": 174}, "imaginary_wavenumber_per_cm": 1161, "bonded_neighbours_Å": {"Ga6": "N17 1.99, N20 2.01, N16 2.01, Al127 2.77", "H125": "Al127 1.68", "Al127": "H125 1.68, C132 1.95, C136 1.99, C128 2.11, Ga6 2.77", "C128": "H129 1.09, H131 1.09, H130 1.10, Al127 2.11"}, "bader_charges_e": {"Ga6": 1.07, "H125": -0.28, "Al127": 2.33, "C128": -0.51}, "gap_eV": {"r²SCAN+rVV10": 2.31, "HSE06-D3(BJ)": 2.97}, "dipole_e_Å": 1.01}, {"state": "the path's end", "is": "a minimum", "energy_eV": -1.72, "lengths_Å": {"C128–H125": 1.09, "Al127–C128": 4.12, "Ga6–H125": 3.78, "Al127–Ga6": 2.49}, "bonded_neighbours_Å": {"Ga6": "N20 1.96, N16 1.99, N17 2.03, Al127 2.49", "H125": "C128 1.09", "Al127": "H120 1.80, H126 1.85, C132 1.94, Ga6 2.49", "C128": "H129 1.09, H131 1.09, H130 1.09, H125 1.09"}, "bader_charges_e": {"Ga6": 0.66, "H125": -0.01, "Al127": 2.05, "C128": 0.01}, "gap_eV": {"r²SCAN+rVV10": 2.78, "HSE06-D3(BJ)": 3.51}, "dipole_e_Å": 1.02, "other_bonds_since_the_reactants": "Ga10–C136, H120–Al127 and H126–Al127 formed, and Al127–C136 parted"}, {"state": "the surface after the step", "is": "a minimum", "lengths_Å": {"Al127–Ga6": 2.49}, "bonded_neighbours_Å": {"Ga6": "N20 1.96, N16 1.99, N17 2.03, Al127 2.49", "Al127": "H120 1.81, H126 1.85, C132 1.94, Ga6 2.49"}, "bader_charges_e": {"Ga6": 0.65, "Al127": 2.05}, "gap_eV": {"r²SCAN+rVV10": 2.78, "HSE06-D3(BJ)": 3.51}, "band_edges_from_the_vacuum_eV": {"r²SCAN+rVV10": {"highest_filled": -6.06, "lowest_empty": -3.28}, "HSE06-D3(BJ)": {"highest_filled": -6.44, "lowest_empty": -2.93}}, "dipole_e_Å": 1.01, "other_bonds_since_the_reactants": "Ga10–C136, H120–Al127 and H126–Al127 formed, and Al127–C136 parted"}, {"state": "the leaving gas", "is": "a molecule of CH₄", "lengths_Å": {"C128–H125": 1.09}, "bonded_neighbours_Å": {"H125": "C128 1.09", "C128": "H129 1.09, H131 1.09, H130 1.09, H125 1.09"}, "bader_charges_e": {"H125": -0.01, "C128": 0.02}, "homo_lumo_gap_eV": {"r²SCAN+rVV10": 9.74, "HSE06-D3(BJ)": 10.18}}]}, "structures": {"about": "Positions in Å of the reacting groups and the atoms that hold them, with the vacuum along +z. The slab is periodic in its plane, so two bonded atoms may be printed a cell apart. The minima and saddles are r²SCAN+rVV10's.", "the path's start": "Ga6 3.66 3.21 16.34; Ga10 3.66 6.36 16.46; N16 4.59 1.60 15.78; N17 1.83 3.18 15.76; N20 4.60 4.77 15.76; H120 0.86 4.72 18.02; H125 3.64 3.22 18.04; H126 0.96 1.60 18.06; Al127 3.62 3.98 19.62; C128 5.31 3.66 20.53; H129 6.19 3.70 19.91; H130 5.43 4.38 21.35; H131 5.27 2.66 21.00; C132 1.92 3.73 20.52; H133 1.55 2.72 20.36; H134 2.08 3.85 21.60; H135 1.12 4.41 20.22; C136 3.67 6.08 18.46; H137 3.68 6.97 19.10; H138 4.61 5.53 18.62; H139 2.71 5.56 18.62", "the saddle": "Ga6 3.64 3.19 16.61; Ga10 3.67 6.35 16.19; N16 4.59 1.62 15.79; N17 1.84 3.17 15.77; N20 4.60 4.75 15.78; H120 0.87 4.78 18.02; H125 4.35 3.08 18.49; H126 0.91 1.57 18.06; Al127 3.20 4.08 19.19; C128 4.93 3.17 19.96; H129 5.94 3.21 19.56; H130 4.90 3.86 20.81; H131 4.71 2.16 20.32; C132 1.81 3.37 20.35; H133 1.83 2.28 20.36; H134 2.01 3.70 21.38; H135 0.80 3.68 20.09; C136 3.60 5.98 18.78; H137 3.72 6.61 19.68; H138 4.58 6.09 18.29; H139 2.77 6.49 18.25", "the path's end": "Ga6 3.65 3.20 16.53; Ga10 3.68 6.35 16.55; N16 4.60 1.62 15.77; N17 1.83 3.18 15.63; N20 4.59 4.75 15.79; H120 1.08 4.44 17.98; H125 5.20 3.21 19.98; H126 1.11 1.89 17.99; Al127 2.25 3.21 18.59; C128 5.63 3.58 20.91; H129 6.71 3.53 20.83; H130 5.32 4.61 21.07; H131 5.29 2.96 21.74; C132 2.04 3.21 20.52; H133 2.58 2.38 20.98; H134 2.46 4.14 20.94; H135 0.99 3.15 20.82; C136 3.64 6.34 18.52; H137 2.62 6.23 18.90; H138 4.27 5.54 18.92; H139 4.02 7.29 18.91"}, "notes_on_the_results": {"doubts": ["By the path's start, Ga10–C136 and H125–Al127 formed, and Al127–C136 parted too. The equation doesn't show that, and the energies include it.", "By the path's end, H120–Al127 and H126–Al127 formed too. The equation doesn't show that, and the energies include it."]}, "run_times": ["relaxations with the learned potential PET-MAD and D3(BJ) (126 atoms): 36 s on 8 vCPUs (AMD EPYC).", "search for the step's paths with the learned potential PET-MAD and D3(BJ), 2 runs (139 atoms): 1,004 to 3,872 s each on 16 vCPUs (AMD EPYC, Intel Xeon).", "r²SCAN+rVV10 relaxation in our DFT code, with the learned potential PET-MAD choosing the steps, 9 runs (126 to 139 atoms): 61 to 509 s each on 16 vCPUs (AMD EPYC).", "r²SCAN+rVV10 single point in our DFT code, with a search for lower electronic states, 12 runs (126 to 139 atoms): 111 to 318 s each on 16 vCPUs (AMD EPYC, Intel Xeon).", "r²SCAN+rVV10 relaxation of a molecule in our DFT code, with the learned potential PET-MAD choosing the steps, 2 runs (5 to 13 atoms): 32 to 46 s each on 8 vCPUs (AMD EPYC).", "r²SCAN+rVV10 single point of a molecule in our DFT code, with a search for lower electronic states, 2 runs (5 to 13 atoms): 31 to 44 s each on 8 vCPUs (AMD EPYC).", "r²SCAN+rVV10 search for saddles and their ends in our DFT code, with the learned potential PET-MAD choosing the steps (139 atoms): 1,866 s on 16 vCPUs (AMD EPYC).", "search for the lowest product with the learned potential PET-MAD and D3(BJ), 2 runs (139 atoms): 350 to 511 s each on 16 vCPUs (AMD EPYC).", "rev-vdW-DF2 single point in our DFT code, with a search for lower electronic states, 2 runs (126 to 134 atoms): 79 to 175 s each on 16 vCPUs (AMD EPYC, Intel Xeon).", "RPBE single point in our DFT code, with a search for lower electronic states, 2 runs (126 to 134 atoms): 74 to 100 s each on 16 vCPUs (AMD EPYC).", "HSE06-D3(BJ) single point in our DFT code, with a search for lower electronic states (134 atoms): 28 s on one H100.", "ωB97M-V single point in our DFT code, with a search for lower electronic states (134 atoms): 66 s on one H100.", "rev-vdW-DF2 single point of a molecule in our DFT code, with a search for lower electronic states, 2 runs (5 to 13 atoms): 21 to 31 s each on 8 vCPUs (AMD EPYC).", "RPBE single point of a molecule in our DFT code, with a search for lower electronic states, 2 runs (5 to 13 atoms): 12 to 19 s each on 8 vCPUs (AMD EPYC).", "HSE06-D3(BJ) single point of a molecule in our DFT code, with a search for lower electronic states, 2 runs (5 to 13 atoms): 24 to 40 s each on 8 vCPUs (AMD EPYC).", "ωB97M-V single point of a molecule in our DFT code, with a search for lower electronic states, 2 runs (5 to 13 atoms): 61 to 93 s each on 8 vCPUs (AMD EPYC).", "HSE06-D3(BJ) single point in our DFT code, with a search for lower electronic states (126 atoms): 25 s on one H200.", "ωB97M-V single point in our DFT code, with a search for lower electronic states (126 atoms): 67 s on one H200.", "rev-vdW-DF2 single points on 4 structures in our DFT code, with a search for lower electronic states (139 atoms): 648 s on 16 vCPUs (AMD EPYC).", "RPBE single points on 4 structures in our DFT code, with a search for lower electronic states (139 atoms): 459 s on 16 vCPUs (AMD EPYC).", "HSE06-D3(BJ) single points on 4 structures in our DFT code, with a search for lower electronic states (139 atoms): 112 s on one H200.", "ωB97M-V single points on 4 structures in our DFT code, with a search for lower electronic states (139 atoms): 280 s on one H200.", "r²SCAN+rVV10 force constants by finite differences in our DFT code, 5 runs (126 to 139 atoms): 372 to 3,090 s each on 16 vCPUs (AMD EPYC, Intel Xeon).", "r²SCAN+rVV10 force constants by finite differences in our DFT code, 2 runs (5 to 13 atoms): 111 to 387 s each on 8 vCPUs (AMD EPYC)."]}